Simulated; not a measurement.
{"formula": "Tl3Mo10O30", "space_group": "C2/m", "property": "band gap", "method": {"name": "HSE06, without phonons or spin–orbit coupling", "program": "dft", "known_error": "In our tests HSE06 and r²SCAN disagreed on which magnets are half-metals, as on Co₂MnSi and Co₂FeSi, and we have no test of one spin's gap against measurement."}, "notes": ["HSE06 exaggerates a metal's splitting of the spins, and can make a half-metal of one that really has no such gap, or no moments.", "The calculation keeps the crystal's symmetry, so it could miss a gap that needs orbitals or charges to order, or atoms to pair.", "Spin–orbit coupling, which is left out, can open a gap in a partly filled 4d or 5d shell.", "An atomic sphere holds only a third to three quarters of a 4d or 5d ion's spin.", "The remaining notes are on the crystal's structure and ground state.", "r²SCAN+U can choose the wrong magnetic order, or give one to a crystal that really has none."], "caution": "The crystal's structure or ground state is in some doubt; see the notes after the results.", "structure": {"cell": {"a": 18.755, "b": 7.549, "c": 10.188, "beta": 119.52}, "sites": [["Tl", "2a", 0, 0, 0], ["Tl", "4i", 0.3121, 0, 0.7646], ["Mo", "4i", 0.2757, 0, 0.3281], ["Mo", "8j", 0.0773, 0.2435, 0.4571], ["Mo", "8j", 0.1393, 0.2509, 0.8446], ["O", "4e", 0.25, 0.25, 0], ["O", "4i", 0.0767, 0, 0.4907], ["O", "4i", 0.1419, 0, 0.8268], ["O", "4i", 0.1843, 0, 0.1645], ["O", "4i", 0.2509, 0, 0.4695], ["O", "4i", 0.3429, 0, 0.1904], ["O", "4i", 0.4107, 0, 0.5079], ["O", "8j", 0.0399, 0.2578, 0.6448], ["O", "8j", 0.0904, 0.28, 0.9438], ["O", "8j", 0.0968, 0.238, 0.3119], ["O", "8j", 0.1846, 0.2583, 0.6577]], "relaxed_in": "r²SCAN+U (U = 2.7 eV on Mo)", "starting_structure": "a calculated one from the Materials Project"}, "values": {"band_gap_eV": 0.0, "gap_of_one_spin_eV": 0.49, "sizes_of_the_largest_moments_within_atomic_spheres_μB": {"Mo": 0.17}}, "ground_state": {"method": "r²SCAN+U", "program": "dft", "energy_above_hull_meV_per_atom": 16, "band_gap_eV": 0.0, "band_gap_with_spin_orbit_eV": 0.0, "magnetic_order": "ferromagnetic", "kind_of_order_is_decided_in_this_method": false}, "notes_on_the_results": {"notes": ["The bands touch, cross or nearly do, so any gap is under 0.05 eV.", "The band edges aren't followed once the gap has closed, so how far the bands overlap or have crossed is unknown.", "It is a half-metal in HSE06: the majority spin has a gap of 0.49 eV, with the Fermi level about 0.3 eV above the gap's lower edge.", "In r²SCAN+U it is a half-metal too.", "The remaining notes are on the crystal's structure and ground state.", "The magnetic order is undecided, since the lowest states are too close to rank with confidence.", "The crystal comes out as a metal with its U, which suits insulators: a U favours moments, and an order of charges or orbitals that would open a gap can be missed."]}, "run_times": {"this_property": ["HSE06 single point with band energies (43 atoms, 30 k-points, bands at 4 k-points, spin-polarised): 2.2 min on 32 vCPUs (AMD EPYC).", "PBEsol+U single point (43 atoms, 6 k-points, spin-polarised): 25 s on 4 vCPUs (AMD EPYC).", "HSE06 single point (43 atoms, 30 k-points, spin-polarised): 85 s on 32 vCPUs (AMD EPYC).", "Together these used 1.9 vCPU-hours."]}}